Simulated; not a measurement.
{"film": "amorphous In–Ga–Zn oxide (In:Ga:Zn = 3:1:1)", "defect": "an oxygen vacancy", "method": "Plane-wave PAW DFT in VASP 6.6.1, with the potentials In_d, Ga_d_GW, Zn, O and H, at 450 eV, in a periodic amorphous cell of about 72 metal atoms, made self-consistent at the one k-point (¼, ¼, ¼). Each run begins with a rough one in PBEsol, which in a charged cell gives a BRMIX warning, as it starts from neutral atoms. Every run is a single point at a structure that r²SCAN relaxed in our DFT code, in a cell that a learned potential had quenched. A defect's structure is a minimum from a search about one site. It needn't be the lowest there, nor its charge the stable one. The cell has one defect for about 100 O, and a uniform background cancels any charge. Its O are matched to the perfect film's by the least movement, which also names any vacant site, and a distance from the defect is from the nearest of that site and its H. r²SCAN and LAK are meta-GGAs, and HSE06 is a screened hybrid. A shift is a core electron's binding energy, as XPS sees it, less its element's mean in the perfect cell. An initial-state shift has no hole, and is that of the depth of r²SCAN's 1s level, for the metals too. A shift with the hole comes from the cost in total energy of taking an electron from one atom's O 1s, In 3d, Ga 2p or Zn 2p shell and out of the cell, while the valence electrons relax, without spin, and the atoms and the other core electrons are held. That cost less the 1s level's depth is set against its mean over eight O, or two atoms of that metal, drawn at random from the perfect cell, and the difference is added to the initial-state shift. A defect's cell is aligned with the perfect one on the levels of the half of the atoms that lie furthest from the defect. The atoms described are any hydroxyl's O, the nearest metal to any H on metal and, where electrons are trapped, the nearby metal or pair of metals whose spheres gain most s electrons in r²SCAN. Beside an H, those must also match the metals that hold the electrons in our DFT code. If that leaves no O or no metal, the most changed one is added, which is that within 4 Å whose 1s level the defect moves most, up or down. In, Ga and Zn count as bonded to O within 2.65, 2.35 and 2.5 Å, and to H within 2.45, 2.2 and 2.25, and H to O within 1.3.", "film's_making": "The film is modelled by 8 cubic, periodic and stoichiometric cells of 168 atoms, with no surface and no hydrogen of their own. A learned potential cooled each from a melt, at 10 K/ps from 1,900 to 700 K, at no pressure. r²SCAN relaxed the cells to zero pressure, though a cube keeps a shear stress of about 1 GPa, and aged them: it put a vacancy (neutral, and +2) or a proton at each O, or a hydride beside each metal atom, relaxed, undid that and relaxed again, and kept any form that was over 0.04 eV lower with no O–O or metal–metal bond. A wider search can still find lower ones. A sputtered or ALD film isn't made so, and its structure may differ.", "known_errors": "An initial-state shift can have the wrong sign beside a defect: in our first 450 or so defects, r²SCAN's hole added 0.4 to 1.0 eV at a hydroxyl, and took 0.3 to 1.0 eV from a metal with trapped electrons, 0.2 ± 0.1 from a hydride's metal and 0.1 ± 0.2 from an O beside a vacancy. Beside a charged defect that was alone, with no free carriers, the shifts would be roughly 0.2 eV higher for each positive charge and lower for each negative one, which can be 100% of them, and that isn't added. The few drawn atoms leave the zero of the shifts with a hole unsure by about 0.04 eV, or 8% of a shift of 0.5 eV. In five defects' cells, a cutoff of 600 eV or four k-points moved r²SCAN's shifts by at most 0.01 eV, or 2% of their mean size. Between gases, such shifts were within about 5% of those of PySCF with all electrons, though each metal had only two or three gases. No larger cell was tried, and no second code has repeated a film.", "lab_check": "Against hydroxyls' measured O 1s shifts in eight crystalline hydroxides and oxyhydroxides, r²SCAN's were 14% (0.16 eV) off on average, mostly too small, which passes our bar of 25%. LAK's and HSE06's were 12% off. In amorphous InGaZnO₄, ZnGa₂O₄ and ZnAl₂O₄, seven separations of O 1s from a metal's line, less the same in that metal's own oxide, were 92% (0.23 eV) off in r²SCAN, which misses that bar, though the sources themselves scatter by 0.1 to 0.3 eV. The shifts of metal–metal bonds in GaSe and InSe had the right sign and were 33% too small, but are too few for a test. No shift at a vacancy or a hydride was checked.", "series": "XPS shifts: oxygen vacancies in amorphous In–Ga–Zn oxide (In:Ga:Zn = 3:1:1)", "cell": {"name": "cell 7, site 115, from a later search", "atoms_with_no_defect": "In42 Ga14 Zn14 O98", "side_Å": 12.91, "film's_density_g/cm³": 6.27}, "charge": "+2", "metals_about_the_vacant_site_in_the_perfect_film": "In2Ga", "atoms_within_4_Å_of_the_defect_or_described_below,_by_their_numbers_in_this_cell,_xyz_in_Å": "the vacant site: 0.00 0.00 0.00; O 135: 1.30 -0.62 1.35; Ga 54: -1.11 1.66 -0.69; In 38: 2.05 0.91 0.15; In 18: -1.06 -1.70 -1.04; O 104: -1.54 0.19 -1.71; O 142: -1.32 1.60 1.14; O 122: 0.66 2.17 -0.83; O 145: -2.35 -1.59 0.72; O 159: -0.07 -3.17 0.16; In 5: -2.52 0.14 1.94; O 148: 2.95 -0.30 -1.42; O 131: 0.25 -1.90 -2.71; Zn 61: 0.00 2.54 2.15; O 133: 1.85 2.10 1.94; In 4: 1.75 -2.84 1.09; O 129: 0.78 1.00 -3.32; In 34: 1.73 0.19 3.24; O 144: -1.42 -1.04 3.26; In 17: 1.96 -0.68 -3.14; In 29: -1.16 -2.89 2.15; Ga 52: 1.12 2.64 -2.59; O 102: -2.27 2.88 -1.39", "about_this_form": ["The film doesn't go back once this defect is undone, so its changes include a lasting rearrangement."], "atoms": [{"line": "O 1s of atom 122", "is": "the most changed O within 4 Å", "neighbours_(and_how_many_O_each_metal_has)": "Ga at 1.85 Å (4 O), Ga at 1.87 Å (4 O), In at 2.12 Å (5 O)", "from_the_defect_Å": 2.42, "in_the_perfect_film": "Ga at 1.82 Å (4 O), Ga at 1.89 Å (5 O), In at 2.25 Å (6 O)", "moved_from_there_Å": 0.23, "initial-state_shift_in_r²SCAN_eV": 0.39, "of_which_the_change_from_the_perfect_film_eV": 0.73, "shift_with_the_hole_eV": {"r²SCAN": 0.65, "LAK": 0.66, "HSE06": 0.69}}, {"line": "In 3d of atom 18", "is": "the most changed metal within 4 Å", "neighbours": "O at 2.06, 2.13, 2.13, 2.14 and 2.19 Å; nearest metal In at 3.13 Å", "from_the_defect_Å": 2.26, "in_the_perfect_film": "O at 2.06, 2.11, 2.18, 2.21, 2.23 and 2.31 Å; nearest metal Ga at 3.10 Å", "moved_from_there_Å": 0.22, "initial-state_shift_in_r²SCAN_eV": 0.07, "of_which_the_change_from_the_perfect_film_eV": 0.4, "shift_with_the_hole_eV": {"r²SCAN": 0.12, "LAK": 0.11, "HSE06": 0.14}}], "other_atoms_within_4_Å": {"columns": "the atom (and its neighbours), its distance from the defect in Å, its initial-state shift in r²SCAN, and the change in that from the perfect film, in eV", "rows": ["O 135 (In3, was In3Ga) 1.97 -0.11 -0.12", "Ga 54 (4 O, was 5 O) 2.11 -0.03 0.07", "In 38 (5 O, was 6 O) 2.25 -0.03 0.30", "O 104 (In2Ga, was In3Ga) 2.31 0.07 0.08", "O 142 (InGaZn) 2.36 0.41 0.25", "O 145 (In4) 2.93 0.20 -0.08", "O 159 (In4) 3.17 0.09 -0.04", "In 5 (5 O) 3.19 -0.14 -0.21", "O 148 (In3Ga) 3.29 0.36 0.13", "O 131 (In3) 3.32 0.34 0.25", "Zn 61 (4 O) 3.32 0.25 -0.07", "O 133 (In3Zn) 3.40 0.16 0.21", "In 4 (5 O) 3.51 0.20 -0.28", "O 129 (In2Ga) 3.55 -0.39 -0.45", "In 34 (6 O) 3.68 -0.20 -0.11", "O 144 (In4) 3.71 -0.68 -0.64", "In 17 (5 O) 3.76 -0.28 -0.06", "In 29 (6 O) 3.78 -0.14 -0.31", "Ga 52 (4 O) 3.86 0.09 0.12", "O 102 (InGa2) 3.92 0.32 0.30"]}, "initial-state_shifts_in_r²SCAN_of_the_cell's_97_O": {"mean_change_from_the_perfect_film_of_the_12_within_4_Å_eV": 0.05, "greatest_eV": {"here": 1.0, "at_the_same_sites_in_the_perfect_film": 0.7}, "number_over_+0.8_eV": {"here": 1, "at_the_same_sites_in_the_perfect_film": 0}}, "rough_addition_to_the_shifts_beside_the_defect_if_it_were_alone,_with_no_background_or_free_carriers,_as_a_point_charge_in_the_film's_calculated_static_permittivity_eV": 0.37, "mean_seconds_for_one_hole_on_16_vCPUs,_with_the_last_two_starting_from_r²SCAN's_orbitals": {"the start in PBEsol": 322, "r²SCAN": 516, "LAK": 684, "HSE06": 2876}, "run_times": ["r²SCAN ground state, with core levels and field gradients, in VASP, 2 runs (167 to 168 atoms): 625 to 675 s each on 16 vCPUs (AMD EPYC, Intel Xeon).", "single points with a core hole in r²SCAN, then LAK, then HSE06, in VASP, 2 runs (167 atoms): 3,808 to 4,991 s each on 16 vCPUs (AMD EPYC).", "LAK ground state, with core levels and field gradients, in VASP (167 atoms): 1,439 s on 16 vCPUs (AMD EPYC).", "HSE06 ground state, with core levels and field gradients, in VASP (167 atoms): 2,101 s on 16 vCPUs (Intel Xeon)."]}